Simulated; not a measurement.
{"formula": "Mn2VO6", "space_group": "P4_2/mnm", "property": "electronic permittivity and Born charges", "method": {"name": "HSE06 perturbation theory, with the ions held, on the structure from r²SCAN+U (U = 1.7 eV on Mn and 1 eV on V), in its magnetic order", "program": "dft", "known_error": "In our tests of HSE06 on 15 magnetic insulators, beside four in which it gave no value or didn't finish, the electronic permittivity was typically 6% from the measured one, and no crystal's mean error was much over 10%, except in two compounds of Eu, whose values were 20 and 51% too high."}, "notes": ["The indices and the reflectance, at normal incidence, hold well below the gap and above the vibrations, and the polarisability is by Clausius and Mossotti's relation. A single permittivity is a mean over directions, and the single index and the reflectance follow from the mean electronic permittivity. The principal indices are listed lowest first, and the birefringence is their spread.", "Tensors have x along a and y in the plane of a and b, and a Born tensor is that of the atom at its site's listed position, with a row for each direction of the field. An element's sites are numbered in the structure's order.", "The structure's stability wasn't tested in HSE06.", "The remaining notes are on the crystal's structure and ground state.", "In our tests on oxides, the gap in r²SCAN with a U missed measured ones by 0.5 eV on average, and was about as often too wide as too narrow.", "r²SCAN+U can choose the wrong magnetic order, or give one to a crystal that really has none."], "caution": "Some of these results are doubtful; see the notes after them.", "structure": {"cell": {"a": 4.432, "c": 8.703}, "sites": [["Mn", "4e", 0, 0, 0.3331], ["V", "2a", 0, 0, 0], ["O", "4f", 0.305, 0.305, 0], ["O", "8j", 0.3051, 0.3051, 0.3328]], "relaxed_in": "r²SCAN+U (U = 1.7 eV on Mn and 1 eV on V)", "starting_structure": "a calculated one from the Alexandria database"}, "values": {"electronic_permittivity": 8.78, "refractive_index": 2.96, "principal_refractive_indices": [2.922, 2.922, 3.046], "birefringence": 0.124, "reflectance_below_the_gap": 0.245, "electronic_polarisability_Å3_per_formula_unit": 14.7, "electronic_permittivity_tensor": [[8.54, 0, 0], [0, 8.54, 0], [0, 0, 9.28]], "born_charges_e": [{"site": "Mn", "mean": 5.12, "tensor": [[4.98, 1.1, 0], [1.1, 4.98, 0], [0, 0, 5.4]]}, {"site": "V", "mean": 6.08, "tensor": [[5.86, 2.55, 0], [2.55, 5.86, 0], [0, 0, 6.52]]}, {"site": "O1", "mean": -2.97, "tensor": [[-2.9, -1.87, 0], [-1.87, -2.9, 0], [0, 0, -3.12]]}, {"site": "O2", "mean": -2.6, "tensor": [[-2.51, -1.43, -0.04], [-1.43, -2.51, -0.04], [-0.1, -0.1, -2.77]]}]}, "ground_state": {"method": "r²SCAN+U", "program": "dft", "energy_above_hull_meV_per_atom": 16, "magnetic_order": "ferromagnetic"}, "notes_on_the_results": {"notes": ["Where the gap without exact exchange is narrow or closed, as it is here, HSE06's electronic permittivity can be far off.", "The remaining notes are on the crystal's structure and ground state.", "The gap depends on the magnetic order: on the k-points of the final runs in r²SCAN+U, an order with opposed spins at +15.6 meV per Mn or V atom has a gap about 0.4 eV wider than the given order's."]}, "run_times": {"this_property": ["HSE06 single point (18 atoms, 75 k-points, spin-polarised): 3.0 min on 16 vCPUs (Intel Xeon).", "HSE06 DFPT permittivity and Born charges with their ground state (18 atoms, 75 k-points, further k-points of its own for the field's response, spin-polarised): 11 min on 32 vCPUs (Intel Xeon).", "Together these used 6.5 vCPU-hours."]}}